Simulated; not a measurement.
{"formula": "CaPd2Zn2", "space_group": "I4/mmm", "property": "Bader charges", "method": {"name": "r²SCAN, with Bader's analysis of the density", "program": "our DFT code", "known_error": "In our tests on over 100 crystals, our DFT code's and VASP's mean charges of an element differed by 0.01 e in the median, and by about 0.3 e at most, in perchlorates, where our DFT code's match a calculation with all the electrons."}, "notes": ["A Bader charge is not an oxidation state: in a salt it's usually smaller, and in an alloy it also counts how the atoms share the space.", "Our own script averages the atoms' charges, and gives any maximum of the density on a bond between two like atoms of a non-metal or metalloid to those atoms.", "Electrons between the atoms, as in an electride, count as an atom's unless the density has a maximum there."], "values": {"mean_charges_e": {"Ca": 1.44, "Pd": -0.96, "Zn": 0.23}, "mean_basin_volumes_Å3": {"Ca": 14.1, "Pd": 24.2, "Zn": 15.3}}, "structure": {"cell": {"a": 4.071, "c": 11.252}, "sites": [["Ca", "2a", 0, 0, 0], ["Pd", "4e", 0, 0, 0.3831], ["Zn", "4d", 0, 0.5, 0.25]], "relaxed_in": "r²SCAN", "starting_structure": "a calculated one from the Open Quantum Materials Database"}, "ground_state": {"method": "r²SCAN", "program": "our DFT code", "energy_above_hull_meV_per_atom": 76, "magnetic_order": "none"}, "run_times": {"this_property": ["Our DFT code, r²SCAN single point with Bader charges (5 atoms, 864 k-points): 18 s on 4 vCPUs (Intel Xeon)."]}}